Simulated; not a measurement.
{"formula": "Mg3Bi2", "space_group": "P-3m1", "property": "the elastic constants, and the bulk, shear and Young's moduli", "method": {"name": "small strains, starting from the crystal as relaxed in optB86b-vdW", "program": "VASP 6.6.1", "run_in": "optB86b-vdW", "as_run": ["VASP strained the relaxed crystal, in optB86b-vdW."], "in_general": "The cell is strained slightly along each independent direction, its atoms are relaxed, and the elastic constants are read from the stresses, in the ground state's own method and magnetic order. The moduli are Hill's means for a dense polycrystal at 0 K. They say how a perfect crystal gives at first, and nothing of when it yields or breaks. Our DFT code, VASP or ABINIT gives the forces and stresses, and our own scripts fit the constants to them. Outside our DFT code they also relax the atoms, and they correct VASP's stress for its cutoff."}, "notes": ["VASP strained the relaxed crystal, in optB86b-vdW."], "structure": {"cell": {"a": 4.672, "c": 7.408}, "sites": [["Mg", "1a", 0, 0, 0], ["Mg", "2d", "1/3", "2/3", 0.3732], ["Bi", "2d", "1/3", "2/3", 0.78]], "relaxed_in": "optB86b-vdW", "starting_structure": "a calculated one from the Materials Project"}, "values": {"bulk_modulus_in_GPa": 38, "shear_modulus_in_GPa": 16, "Young's_modulus_in_GPa": 42}, "notes_on_the_results": {"notes": ["Elastic constants in GPa (atoms relaxed under strains of about 2%, x along a and y in the plane of a and b): C₁₁ = 63.5, C₁₂ = 33.5, C₁₃ = 20.4, C₃₃ = 70.4, C₄₄ = 14.5, C₁₄ = −3.8.", "A polycrystal, by Hill's mean: bulk modulus 38.4 GPa, shear modulus 16.1 GPa, Young's modulus 42.4 GPa, Poisson's ratio 0.32."]}, "run_times": {"this_calculation": ["The learned potential PET-OMat, finite-difference Hessian to precondition DFT's relaxation, 4 runs (5 atoms): 10 to 12 s each on 4 vCPUs (AMD EPYC), summing to 44 s.", "VASP, optB86b-vdW relaxation in a fixed cell for the elastic constants, 4 runs (5 atoms, 2,025 k-points, 3 steps): 10 to 13 min each on 16 vCPUs (AMD EPYC), summing to 48 min.", "Together these used 13 vCPU-hours."]}}